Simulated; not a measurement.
{"formula": "Ba2PN3", "space_group": "P-1", "property": "spin–orbit splittings at the band edges", "method": {"name": "r²SCAN with spin–orbit coupling", "program": "dft", "known_error": "In our tests on 11 semiconductors with no atom heavier than tellurium, r²SCAN's split-off energies were typically 5% under the measured ones (in Carrier and Wei, arXiv:cond-mat/0403409), while its gaps are usually too narrow, and its spin splittings have had only one test against measurement (Sakano et al., arXiv:1205.3005)."}, "notes": ["The bands, and so the gap, were made self-consistent with spin–orbit coupling, with no atom moved.", "The crystal has an inversion, which with time reversal keeps every level twofold, so no band's spins are split.", "Coordinates of k are in the reciprocal axes of the conventional cell.", "The remaining notes are on the crystal's structure and ground state.", "The gap in r²SCAN is typically 20 to 30% too narrow, by our tests."], "values": {"r²SCAN_gap_without_the_coupling_eV": 2.23, "r²SCAN_gap_with_the_coupling_eV": 2.23, "valence_top_at": "Γ", "conduction_bottom_at": "zone-boundary point k = (0, 0.5, 0.5)", "valence_spin_splitting_meV": 0, "valence_spin_splitting_coefficient_α_eV_Å": 0, "conduction_spin_splitting_meV": 0, "conduction_spin_splitting_coefficient_α_eV_Å": 0}, "structure": {"cell": {"a": 5.942, "b": 6.208, "c": 6.973, "alpha": 72.72, "beta": 66.41, "gamma": 62.31}, "sites": [["Ba", "2i", 0.0752, 0.1921, 0.1602], ["Ba", "2i", 0.3289, 0.5605, 0.3028], ["P", "2i", 0.3744, 0.0552, 0.6797], ["N", "2i", 0.1817, 0.3365, 0.7266], ["N", "2i", 0.3166, 0.9616, 0.4979], ["N", "2i", 0.3914, 0.8489, 0.887]], "relaxed_in": "r²SCAN", "starting_structure": "a guess, made by putting other elements into another crystal's structure, and relaxing or resizing it with learned potentials"}, "ground_state": {"method": "r²SCAN", "program": "dft", "energy_above_hull_meV_per_atom": 0, "magnetic_order": "none"}, "notes_on_the_results": {"notes": ["Without the coupling, neither edge is a threefold level that lies clear of the other bands, so no split-off energy is given."]}, "run_times": {"this_property": ["r²SCAN+SOC single point with band energies (12 atoms, 48 k-points, with a search for the band edges over many further k-points): 11 s on 16 vCPUs (Intel Xeon)."]}}